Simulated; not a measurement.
{"formula": "Cs2Ba3(P2O7)2", "space_group": "P2_12_12_1", "property": "relaxed structure and ground state", "method": {"name": "PBE0", "program": "dft", "in_general": "The crystal is relaxed with density functional theory in a plane-wave PAW code, using PBE0, a hybrid functional with a quarter of exact exchange, with spin. DFT starts from a learned potential's guess (PET-MAD or PET-OMat) where that lies near the starting structure, and from the starting structure too where the guess goes far. A few collinear magnetic orders are tried wherever a moment survives, and the relaxation keeps the starting symmetry unless such an order lowers it. All this is at 0 K, for perfectly ordered crystals, without zero-point energy, spin–orbit coupling, a Hubbard U or long-range dispersion forces. Here r²SCAN relaxes each crystal first and searches its magnetic orders. PBE0 then relaxes it again on a coarser k-mesh, and its energy is corrected to the usual mesh by the change that r²SCAN shows between the two. In HSE06, where we tested it, that leaves an error of about 2 meV per atom in an insulator, and up to 20 in a metal. Where both functionals give a crystal no moments and a gap of over 0.15 eV, and r²SCAN shows that the coarser mesh displaces its structure, that is corrected in the same way."}, "values": {"volume_Å3_per_atom": 17.99, "density_g_per_cm3": 4.12, "formation_energy_eV_per_atom": -2.754, "band_gap_eV": 7.27, "least_direct_gap_eV": 7.27, "magnetic_order": "none"}, "structure": {"cell": {"a": 8.999, "b": 9.774, "c": 18.814}, "sites": [["Cs", "4a", 0.0837, 0.1953, 0.1257], ["Cs", "4a", 0.2296, 0.665, 0.8259], ["Ba", "4a", 0.0661, 0.036, 0.5062], ["Ba", "4a", 0.085, 0.153, 0.8853], ["Ba", "4a", 0.2511, 0.6703, 0.1626], ["P", "4a", 0.0174, 0.8719, 0.0111], ["P", "4a", 0.1068, 0.9577, 0.7153], ["P", "4a", 0.1186, 0.9551, 0.2951], ["P", "4a", 0.2174, 0.5849, 0.4945], ["O", "4a", 0.0002, 0.4863, 0.7237], ["O", "4a", 0.036, 0.3025, 0.5565], ["O", "4a", 0.0377, 0.4886, 0.2279], ["O", "4a", 0.0465, 0.7682, 0.0692], ["O", "4a", 0.0872, 0.8168, 0.6837], ["O", "4a", 0.1134, 0.0711, 0.6602], ["O", "4a", 0.1178, 0.7077, 0.5058], ["O", "4a", 0.1197, 0.4631, 0.4582], ["O", "4a", 0.1502, 0.9889, 0.3728], ["O", "4a", 0.1416, 0.974, -0.0011], ["O", "4a", 0.1631, 0.3933, 0.9386], ["O", "4a", 0.1725, 0.8107, 0.2788], ["O", "4a", 0.2178, 0.4713, 0.0629], ["O", "4a", 0.2262, 0.0564, 0.2496]], "relaxed_in": "PBE0", "starting_structure": "a measured one from the Crystallography Open Database", "before_relaxation": {"space_group": "P2_12_12_1", "cell": {"a": 9.017, "b": 9.606, "c": 18.689}, "sites": [["Cs", "4a", 0.0827, 0.1917, 0.1283], ["Cs", "4a", 0.2325, 0.6683, 0.8304], ["Ba", "4a", 0.0671, 0.0263, 0.5092], ["Ba", "4a", 0.0837, 0.147, 0.8845], ["Ba", "4a", 0.2485, 0.6662, 0.163], ["P", "4a", 0.0193, 0.8733, 0.0101], ["P", "4a", 0.1033, 0.9589, 0.7141], ["P", "4a", 0.1192, 0.9559, 0.2944], ["P", "4a", 0.2122, 0.5924, 0.4945], ["O", "4a", 0.0076, 0.4829, 0.7265], ["O", "4a", 0.0327, 0.3072, 0.5587], ["O", "4a", 0.0329, 0.4915, 0.2318], ["O", "4a", 0.0467, 0.7639, 0.0676], ["O", "4a", 0.0872, 0.817, 0.68], ["O", "4a", 0.1141, 0.0754, 0.6603], ["O", "4a", 0.1149, 0.7193, 0.5041], ["O", "4a", 0.1158, 0.4661, 0.4591], ["O", "4a", 0.1437, 0.9924, 0.3729], ["O", "4a", 0.1456, 0.9754, 0.0007], ["O", "4a", 0.1679, 0.3882, 0.9384], ["O", "4a", 0.1747, 0.8087, 0.2803], ["O", "4a", 0.225, 0.4612, 0.0643], ["O", "4a", 0.2344, 0.0559, 0.2519]]}}, "measured": ["The calculation began from the structure of COD 7037898 (Li et al., Dalton Transactions, 2016, doi:10.1039/c5dt05026j)."], "notes_on_the_results": {"notes": ["Relaxed Cs₂Ba₃(P₂O₇)₂: space group P2_12_12_1, 92 atoms in the primitive cell, 17.99 Å³ per atom, 4.12 g/cm³", "Neighbours: Cs1 has 11 O at 2.99 to 3.63 Å and 2 P at 3.46 and 3.58 Å [2 more P at 3.69 to 3.73 Å]. Cs2 has 10 O at 3.10 to 3.66 Å [1 more O at 3.87 Å]. Ba1 has 8 O at 2.64 to 3.24 Å. Ba2 has 7 O at 2.58 to 2.98 Å [4 more O at 3.65 to 3.76 Å]. Ba3 has 7 O at 2.68 to 2.94 Å [distorted BaO₇ pentagonal bipyramid]. P1, P2 and P4 have 4 O at 1.51 to 1.64 Å. P3 has 4 O (1 at 1.51, 2 at 1.52 and 1 at 1.63 Å) and 1 Cs at 3.46 Å. O1, O2, O4, O6, O10, O11 and O13 have 1 P at 1.51 to 1.52 Å, 2 Ba at 2.64 to 2.95 Å and 1 Cs at 3.18 to 3.53 Å. O3 has 1 P at 1.51 Å, 1 Ba at 2.89 Å and 3 Cs (1 at 3.17, 1 at 3.48 and 1 at 3.59 Å). O5 has 1 P at 1.51 Å, 1 Ba at 2.58 Å and 2 Cs at 3.16 and 3.32 Å. O7 has 1 P at 1.51 Å, 2 Ba at 2.79 and 3.24 Å and 2 Cs at 3.07 and 3.63 Å. O8 and O14 have 2 P at 1.63 to 1.64 Å (131 to 134° apart) and 2 Cs at 2.99 to 3.32 Å. O9 has 1 P at 1.52 Å, 2 Ba at 2.66 and 2.77 Å and 2 Cs at 3.56 and 3.66 Å. O12 has 1 P at 1.52 Å, 2 Ba at 2.68 and 2.98 Å and 1 Cs at 3.13 Å. The shortest Ba–P distance is 3.33 Å.", "Formation energy: −2.754 eV per atom, from bcc Cs (space group Im-3m), bcc Ba (space group Im-3m), black P (space group Cmce; measured enthalpies usually start from red P or else from white P, which lies higher) and O₂ molecules.", "Magnetism: no moments.", "r²SCAN had relaxed the crystal to 17.77 Å³ per atom.", "Band gap (PBE0): 7.27 eV, direct, at Γ. On this structure r²SCAN's gap is 5.46 eV, and direct."]}, "run_times": {"this_calculation": ["The learned potential PET-MAD, first guess at the structure, which DFT may not use (92 atoms): 31 s on 4 vCPUs (AMD EPYC).", "r²SCAN single point, 4 runs (92 atoms): from 45 s (8 k-points, spin-polarised) to 86 s (24 k-points) on 16 vCPUs, summing to 4.4 min.", "r²SCAN relaxation (92 atoms, 8 k-points, 6 steps): 53 s on 16 vCPUs (AMD EPYC).", "PBE0 relaxation (92 atoms, 4 k-points, 7 steps): 4.8 min on 32 vCPUs (Intel Xeon).", "r²SCAN single point with band energies, 2 runs (92 atoms, 8 k-points): 27 s (bands at 4 k-points) and 1.9 min (bands at 28 k-points) on 16 vCPUs.", "PBE0 single point (92 atoms, 4 k-points): 87 s on 32 vCPUs (AMD EPYC).", "Together these used 5.4 vCPU-hours."]}}